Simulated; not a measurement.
{"formula": "Sr6Ga2Al", "space_group": "Immm", "property": "relaxed structure and formation energy", "method": {"name": "r²SCAN", "program": "dft", "known_error": "On alloys and other crystals with few anions or none in our tests, it missed measured formation enthalpies by 0.05 eV per atom and volumes by 1.5% on average. Its competing phases and elements may have used any of our builds. Put on one zero, their energies agreed within 0.13 meV per atom in nine of ten, but about one magnetic run in fifty ended in another state."}, "notes": ["A learned potential took the relaxation's first steps, and DFT finished it. No distortion of lower symmetry was looked for, except any that an order of spins or orbitals brings, so the crystal may be unstable against one.", "The hull is built from a list of measured and predicted phases of these elements, in the same method. Most of those were relaxed by a learned potential and then loosely by DFT, which in a few left the potential's cell as it was.", "The states at the Fermi level are averaged over about 0.1 eV.", "A label such as Sr1 counts that element's sites, in the structure's order.", "The formation energy is relative to fcc Sr (ferromagnetic in r²SCAN, unlike the real metal; the moments lower that metal by about 8 meV per Sr atom), α-Ga and fcc Al.", "Our list of phases has no other structure of this formula, so none was compared."], "caution": "Some of these results are doubtful; see the notes after them.", "structure": {"cell": {"a": 10.678, "b": 11.067, "c": 11.625}, "sites": [["Sr", "8l", 0, 0.3162, 0.2501], ["Sr", "8m", 0.1823, 0, 0.1632], ["Sr", "8n", 0.2738, 0.3248, 0], ["Ga", "4g", 0, 0.181, 0], ["Ga", "4i", 0, 0, 0.3931], ["Al", "2b", 0, 0.5, 0.5], ["Al", "2d", 0.5, 0, 0.5]], "relaxed_in": "r²SCAN", "before_relaxation": {"source": "a calculated one from the Alexandria database", "space_group": "Immm", "cell": {"a": 10.749, "b": 10.97, "c": 11.665}, "sites": [["Sr", "8l", 0, 0.3145, 0.2517], ["Sr", "8m", 0.1858, 0, 0.1639], ["Sr", "8n", 0.2716, 0.3243, 0], ["Ga", "4g", 0, 0.1797, 0], ["Ga", "4i", 0, 0, 0.391], ["Al", "2b", 0, 0.5, 0.5], ["Al", "2d", 0.5, 0, 0.5]]}}, "values": {"formation_energy_eV_per_atom": -0.239, "energy_above_hull_meV_per_atom": 48, "cohesive_energy_eV_per_atom": 2.47, "band_gap_eV": 0.0, "states_at_fermi_level_per_eV_per_atom": 0.73, "unenhanced_sommerfeld_coefficient_mJ_per_K2_per_mol_of_atoms": 1.72, "density_g_per_cm3": 3.35, "volume_Å3_per_atom": 38.16, "magnetic_order": "ferrimagnetic", "kind_of_order_is_decided_in_this_method": true, "net_moment_μB_per_formula_unit": 0.43, "dimensions_of_bonding": 3, "is_polar": false, "nearest_neighbours_Å": {"Ga–Ga": 2.49, "Sr–Ga": 3.27, "Sr–Al": 3.51}, "neighbours": {"Sr1": "2 Ga at 3.27 and 3.87 Å, 2 Al at 3.55 Å and 9 Sr at 4.07 to 4.13 Å", "Sr2": "3 Ga (1 at 3.31 and 2 at 3.38 Å), 8 Sr at 3.79 to 4.18 Å and 1 Al at 3.89 Å", "Sr3": "3 Ga (1 at 3.33 and 2 at 3.34 Å), 1 Al at 3.51 Å and 7 Sr at 3.88 to 4.18 Å", "Ga1": "8 Sr (2 at 3.27, 2 at 3.33 and 4 at 3.38 Å)", "Ga2": "1 Ga at 2.49 Å and 8 Sr (2 at 3.31, 4 at 3.34 and 2 at 3.87 Å)", "Al1": "8 Sr (4 at 3.55 and 4 at 3.89 Å)", "Al2": "8 Sr (4 at 3.51 and 4 at 3.55 Å) and 2 Ga at 3.53 Å"}, "lowest_mixture_of_other_formulas": [{"formula": "Sr8Ga7", "space_group": "P2_13", "share_of_atoms": 0.476, "formation_energy_eV_per_atom": -0.481, "structure_is_from": "the Materials Project"}, {"formula": "Sr", "share_of_atoms": 0.286}, {"formula": "Sr8Al7", "space_group": "P2_13", "share_of_atoms": 0.238, "formation_energy_eV_per_atom": -0.244, "structure_is_from": "the Materials Project"}], "energy_above_that_mixture_meV_per_atom": 48}, "notes_on_the_results": {"notes": ["DFT often gives a metal weak moments that the real one lacks, so this one's may not be real."]}, "run_times": {"relaxation_and_ground_state": ["The learned potential PET-MAD, first guess at the structure, which DFT may not use (18 atoms): 18 s on 4 vCPUs (AMD EPYC).", "r²SCAN single point, 2 runs (18 atoms): 14 s (72 k-points, light settings) and 34 s (16 k-points, spin-polarised) on 4 vCPUs (AMD EPYC).", "r²SCAN single point, 10 runs (spin-polarised, light settings): from 13 s (18 atoms, 72 k-points) to 2.8 min (36 atoms, 36 k-points) on 16 vCPUs, summing to 13 min.", "r²SCAN relaxation, 5 runs (spin-polarised): from 46 s (18 atoms, 5×5×5 k-mesh, 4 steps) to 2.9 min (36 atoms, 72 k-points, 2 steps) on 16 vCPUs, summing to 8.4 min.", "r²SCAN single point with band energies (18 atoms, 144 k-points, bands at 70 k-points, spin-polarised): 73 s on 16 vCPUs (Intel Xeon).", "Together these used 6.1 vCPU-hours."]}}